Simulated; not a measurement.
{"formula": "Mg14NiAlO16", "space_group": "Pmmm", "property": "relaxed structure and formation energy", "method": {"name": "r²SCAN+U (U = 2.4 eV on Ni)", "program": "dft", "known_error": "On oxides and halides with a U in our tests, it missed measured formation enthalpies by 0.03 eV per atom and volumes by 1% on average. Its competing phases and elements may have used any of our builds. Put on one zero, their energies agreed within 0.13 meV per atom in nine of ten, but about one magnetic run in fifty ended in another state."}, "notes": ["A learned potential took the relaxation's first steps, and DFT finished it. No distortion of lower symmetry was looked for, except any that an order of spins or orbitals brings, so the crystal may be unstable against one.", "The hull is built from a list of measured and predicted phases of these elements, in the same method. Most of those were relaxed by a learned potential and then loosely by DFT, which in a few left the potential's cell as it was.", "The energies of the metals with a U, and of O₂, F₂ and Cl₂, each have a shift that is fitted to measured formation enthalpies.", "A label such as Mg1 counts that element's sites, in the structure's order.", "The formation energy is relative to hcp Mg, Ni's fitted energy, fcc Al and O₂'s fitted energy.", "In our tests on oxides, the gap in r²SCAN with a U missed measured ones by 0.5 eV on average, and was about as often too wide as too narrow.", "r²SCAN+U can choose the wrong magnetic order, or give one to a crystal that really has none."], "caution": "Some of these results are doubtful; see the notes after them.", "structure": {"cell": {"a": 4.169, "b": 8.341, "c": 8.534}, "sites": [["Mg", "1a", 0, 0, 0], ["Mg", "1c", 0, 0, 0.5], ["Mg", "2o", 0.5, 0.2537, 0], ["Mg", "2p", 0.5, 0.25, 0.5], ["Mg", "2s", 0.5, 0, 0.2481], ["Mg", "2t", 0.5, 0.5, 0.245], ["Mg", "4u", 0, 0.2534, 0.2458], ["Ni", "1e", 0, 0.5, 0], ["Al", "1g", 0, 0.5, 0.5], ["O", "1b", 0.5, 0, 0], ["O", "1d", 0.5, 0, 0.5], ["O", "1f", 0.5, 0.5, 0], ["O", "1h", 0.5, 0.5, 0.5], ["O", "2m", 0, 0.2439, 0], ["O", "2n", 0, 0.2606, 0.5], ["O", "2q", 0, 0, 0.254], ["O", "2r", 0, 0.5, 0.2883], ["O", "4v", 0.5, 0.2512, 0.2504]], "relaxed_in": "r²SCAN+U (U = 2.4 eV on Ni)", "before_relaxation": {"source": "a calculated one from the Materials Project", "space_group": "Pmmm", "cell": {"a": 4.223, "b": 8.441, "c": 8.61}, "sites": [["Mg", "1a", 0, 0, 0], ["Mg", "1c", 0, 0, 0.5], ["Mg", "2o", 0.5, 0.254, 0], ["Mg", "2p", 0.5, 0.2501, 0.5], ["Mg", "2s", 0.5, 0, 0.2479], ["Mg", "2t", 0.5, 0.5, 0.2448], ["Mg", "4u", 0, 0.2532, 0.2456], ["Ni", "1e", 0, 0.5, 0], ["Al", "1g", 0, 0.5, 0.5], ["O", "1b", 0.5, 0, 0], ["O", "1d", 0.5, 0, 0.5], ["O", "1f", 0.5, 0.5, 0], ["O", "1h", 0.5, 0.5, 0.5], ["O", "2m", 0, 0.2433, 0], ["O", "2n", 0, 0.2608, 0.5], ["O", "2q", 0, 0, 0.2541], ["O", "2r", 0, 0.5, 0.2876], ["O", "4v", 0.5, 0.2515, 0.2506]]}}, "values": {"formation_energy_eV_per_atom": -2.907, "energy_above_hull_meV_per_atom": 69, "band_gap_eV": 1.71, "density_g_per_cm3": 3.82, "volume_Å3_per_atom": 9.27, "magnetic_order": "antiferromagnetic", "kind_of_order_is_decided_in_this_method": true, "net_moment_μB_per_formula_unit": 0.0, "dimensions_of_bonding": 3, "is_polar": false, "nearest_neighbours_Å": {"Al–O": 1.81, "Mg–O": 2.03, "Ni–O": 2.08}, "neighbours": {"Mg1, Mg2, Mg3, Mg4, Mg5, Mg6 and Mg7": "6 O at 2.03 to 2.18 Å [MgO₆ octahedron, angles 78 to 102°]", "Ni": "6 O (2 at 2.08, 2 at 2.14 and 2 at 2.46 Å) [NiO₆ octahedron, uneven bonds]", "Al": "6 O (2 at 1.81, 2 at 2.00 and 2 at 2.08 Å) [AlO₆ octahedron, uneven bonds]", "O1, O2, O7 and O9": "6 Mg at 2.08 to 2.17 Å", "O3": "4 Mg (2 at 2.05 and 2 at 2.09 Å) and 2 Ni at 2.08 Å", "O4": "2 Al at 2.08 Å and 4 Mg (2 at 2.08 and 2 at 2.18 Å)", "O5": "5 Mg (1 at 2.03, 2 at 2.09 and 2 at 2.10 Å) and 1 Ni at 2.14 Å", "O6": "1 Al at 2.00 Å and 5 Mg (2 at 2.09 and 3 at 2.17 Å)", "O8": "1 Al at 1.81 Å, 4 Mg (2 at 2.09 and 2 at 2.12 Å) and 1 Ni at 2.46 Å"}, "shortest_distances_of_other_pairs_Å": {"Mg–Ni": 2.93, "Mg–Mg": 2.93, "Mg–Al": 2.95}, "lowest_mixture_of_other_formulas": [{"formula": "MgO", "space_group": "Fm-3m", "share_of_atoms": 0.75, "formation_energy_eV_per_atom": -3.047, "structure_is_from": "the Materials Project"}, {"formula": "Mg3NiO4", "space_group": "Pm-3m", "share_of_atoms": 0.125, "formation_energy_eV_per_atom": -2.607, "structure_is_from": "the Materials Project"}, {"formula": "MgAl2O4", "space_group": "Fd-3m", "share_of_atoms": 0.109, "formation_energy_eV_per_atom": -3.339, "structure_is_from": "the Materials Project"}, {"formula": "Ni", "share_of_atoms": 0.016}], "energy_above_that_mixture_meV_per_atom": 69}, "notes_on_the_results": {"notes": ["Through its 6 O, each Mg shares edges with 8 to 12 Mg, 0 to 2 Ni and 0 to 2 Al, and corners with 4 to 6 Mg (Mg–O–Mg 160 to 180°), 0 to 2 Ni and 0 to 2 Al. Through its 6 O, Ni shares edges with 12 Mg, and corners with 2 Mg, 2 Ni (Ni–O–Ni 180°) and 2 Al. Through its 6 O, Al shares edges with 12 Mg, and corners with 2 Mg, 2 Ni and 2 Al (Al–O–Al 180°).", "Another structure of this formula, one from the Materials Project in space group P4/mmm, lies 22 meV per atom above the crystal.", "The lowest calculated mixture of competing phases rests on the fitted energy of Ni, with which that metal's compounds are usually off by 0.1 eV for each of its atoms, and seldom by over 0.3. Alloys and other metal-rich compounds of Ni are left out in r²SCAN+U, and one of them might lower the mixture.", "Occupations of the d shells' natural orbitals, out of 1 for each spin, with U = 2.4 eV on Ni: Ni, majority 0.99 × 3, 0.98, 0.97 and minority 0.99, 0.98 × 2, 0.95, 0.09.", "The electrons with a U may settle in several states, and this is the lowest that a search found in this cell.", "Whether the band gap is direct is left open, since the calculated cell, of 64 atoms, is nearly 32 copies of a smaller one, whose bands it folds together."]}, "run_times": {"relaxation_and_ground_state": ["The learned potential PET-OMat, first guess at the structure, which DFT may not use (32 atoms): 11 s on 4 vCPUs (AMD EPYC).", "r²SCAN+U single point, 6 runs (32 atoms): from 15 s (32 k-points, light settings) to 36 s (32 k-points, spin-polarised) on 4 vCPUs (AMD EPYC), summing to 2.5 min.", "r²SCAN+U single point, 22 runs (spin-polarised): from 10 s (32 atoms, 54 k-points, light settings) to 51 s (64 atoms, 96 k-points) on 16 vCPUs (AMD EPYC), summing to 7.2 min.", "r²SCAN+U search for the lowest filling of the orbitals, 2 runs (32 atoms, 8 k-points, spin-polarised, light settings): 48 to 56 s each on 4 vCPUs (AMD EPYC).", "r²SCAN+U search for the lowest filling of the orbitals (64 atoms, 9 k-points, spin-polarised, light settings): 16 s on 16 vCPUs (AMD EPYC).", "r²SCAN+U relaxation (32 atoms, 32 k-points, spin-polarised, 5 steps): 19 s on 16 vCPUs (AMD EPYC).", "r²SCAN+U single point with band energies, 2 runs (64 atoms, 96 k-points, spin-polarised): 44 s (bands at 8 k-points) and 81 s (bands at 32 k-points) on 16 vCPUs (AMD EPYC).", "Together these used 2.9 vCPU-hours."]}}